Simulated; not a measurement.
{"formula": "Cu2Ga2Te3Se", "space_group": "C2", "property": "electronic permittivity and Born charges", "method": {"name": "HSE06 perturbation theory, with the ions held, on the structure from r²SCAN+rVV10", "program": "dft", "known_error": "In our tests of HSE06 on 19 crystals without moments, the electronic permittivity was typically 2% from the measured one, and at worst 35% too low."}, "notes": ["Those differ slightly, which adds to the error of any difference between the runs, and can by itself fail a check.", "The structure's stability wasn't tested in HSE06.", "The values leave out spin–orbit coupling.", "The remaining notes are on the crystal's structure and ground state.", "r²SCAN+rVV10 puts Cu's and Ag's filled d levels too high, so such a compound's gap is typically 0.6 to 1.1 eV too narrow, and can close.", "With spin–orbit coupling a gap in r²SCAN+rVV10 is usually too narrow, so it needn't be nearer the real one than the gap without."], "caution": "Some of these results are doubtful; see the notes after them.", "values": {"electronic_permittivity": null, "refractive_index": null, "principal_refractive_indices": null, "birefringence": null, "reflectance_below_the_gap": null, "electronic_polarisability_Å3_per_formula_unit": null, "electronic_permittivity_tensor": null, "born_charges_e": null}, "structure": {"cell": {"a": 13.085, "b": 5.904, "c": 5.892, "beta": 116.36}, "sites": [["Cu", "4c", 0.1189, 0, 0.8558], ["Ga", "4c", 0.1216, 0.4752, 0.3824], ["Te", "2a", 0, 0.7449, 0], ["Te", "4c", 0.2497, 0.736, 0.7633], ["Se", "2b", 0, 0.2322, 0.5]], "relaxed_in": "r²SCAN+rVV10", "starting_structure": "a calculated one from the Open Quantum Materials Database"}, "ground_state": {"method": "r²SCAN+rVV10", "program": "dft", "energy_above_hull_meV_per_atom": 12, "magnetic_order": "none"}, "notes_on_the_results": {"notes": ["The field's first k-mesh was too coarse, so HSE06's response is from a finer one.", "The numbers that follow are only as calculated, and are too unsure to count as results. The response to a field didn't converge with the k-points of our usual mesh, nor with those of a finer one.", "Electronic permittivity ε∞, with the ions held: 8.97 along b, and from 8.94 to 9.13 in the plane of a and c, with a mean of 9.01. Well below the gap and above the vibrations, the mean gives a refractive index of 3.002, and the birefringence is 0.031.", "Born charges in e, as means over directions: Cu +0.79, Ga +2.61, Te1 −1.55 (principal values −2.09, −1.40 and −1.15), Te2 −1.56 (principal values −2.20, −1.35 and −1.15), Se −2.12 (principal values −2.89, −1.85 and −1.62).", "Where the gap without exact exchange is narrow or closed, as it is here, HSE06's electronic permittivity can be far off."]}, "run_times": {"this_property": ["HSE06 single point (8 atoms, 36 k-points): 16 s on 16 vCPUs (AMD EPYC).", "HSE06 DFPT permittivity and Born charges with their ground state (8 atoms, 36 k-points): 19 min on 16 vCPUs (AMD EPYC).", "HSE06 DFPT permittivity and Born charges with their ground state (8 atoms, 147 k-points): 41 min on 32 vCPUs (AMD EPYC).", "r²SCAN DFPT permittivity and Born charges with their ground state, 2 runs (8 atoms): 66 s (36 k-points) and 4.3 min (147 k-points) on 16 vCPUs (AMD EPYC).", "r²SCAN DFPT permittivity and Born charges with their ground state (8 atoms, 200 k-points, further k-points of its own for the field's response): 2.8 min on 16 vCPUs (AMD EPYC).", "Together these used 29 vCPU-hours."]}}